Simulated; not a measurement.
{"formula": "Sn3GeS4", "space_group": "Pm", "property": "large polarons", "method": {"name": "r²SCAN+rVV10, by Fröhlich's model and Feynman's solution of it, from the band masses, the Born charges and the vibrations at Γ, with the response to a field in r²SCAN", "program": "dft", "known_error": "In our tests on six simple semiconductors and halides, the electrons' coupling lay within 20% of the value that follows from measurements in five (listed by Devreese, arXiv:cond-mat/0004497) and was half of it in CuCl (whose measured phonon we took from memory), and holes, edges of d or f bands and compounds of Pb, Bi or Po weren't tested."}, "notes": ["Spin–orbit coupling is left out. Where an edge is made of the levels of Sn, other than s levels, it can change that carrier's mass severalfold, and the other values change with the mass.", "Masses are in electron masses, at the polar phonons' energy from each band edge, and α is the Fröhlich coupling. The model leaves out short-range forces, which can trap a carrier whatever its α.", "Here k is in the reciprocal vectors of the cell that is given."], "caution": "Some of these results are doubtful; see the notes after them.", "structure": {"cell": {"a": 4.446, "b": 3.87, "c": 11.003, "beta": 90.12}, "sites": [["Sn", "1a", 0, 0, 0], ["Sn", "1a", 0.2444, 0, 0.4868], ["Sn", "1b", 0.4963, 0.5, 0.7304], ["Ge", "1b", 0.7311, 0.5, 0.2333], ["S", "1a", 0.3857, 0, 0.2534], ["S", "1a", 0.8876, 0, 0.7606], ["S", "1b", 0.3904, 0.5, 0.9632], ["S", "1b", 0.8531, 0.5, 0.4478]], "relaxed_in": "r²SCAN+rVV10", "starting_structure": "a calculated one from the Open Quantum Materials Database"}, "values": {"electron_frohlich_coupling": 0.518, "electron_polaron_binding_meV": 17, "electron_polaron_mass_m_e": 0.34, "hole_frohlich_coupling": 0.641, "hole_polaron_binding_meV": 21, "hole_polaron_mass_m_e": 0.5, "mean_longitudinal_polar_phonon_meV": 32}, "ground_state": {"method": "r²SCAN+rVV10", "program": "dft", "energy_above_hull_meV_per_atom": 15, "magnetic_order": "none"}, "notes_on_the_results": {"notes": ["ε∞ is 12.21 and ε₀ is 26.4, and 1/ε∞ − 1/ε₀, as a mean over directions, is 0.0439. The longitudinal polar modes that screen most lie between 27 and 38 meV.", "Electrons, at a point near k = (0, 0.33, 0): the conductivity mass is 0.31, and α uses ⟨√m⟩² = 0.33. Summed over the polar modes, α is 0.52, and with a mean phonon of 32 meV the length √(ħ/2mω) is 19.0 Å. The polaron is bound by 16.9 meV, and its mass is 0.34.", "Holes, at a point near k = (0.46, 0, 0.29): the conductivity mass is 0.44, and α uses ⟨√m⟩² = 0.50. Summed over the polar modes, α is 0.64, and with a mean phonon of 32 meV the length √(ħ/2mω) is 15.3 Å. The polaron is bound by 21.0 meV, and its mass is 0.50. With the band's anisotropy, the coupling is taken to add to the polaron's mass as α = 0.76 would in a round band. By direction and band, the masses run from about 0.28 to 1.8 or more, so one mass stands for them only roughly.", "With so narrow a calculated gap, ε∞ and a light band's mass can be far off, and the polarons' values with them.", "The remaining notes are on the crystal's structure and ground state.", "At its size, the gap in r²SCAN+rVV10 is typically 20 to 40% too narrow, by our tests, and can be under half the real one."]}, "run_times": {"this_property": ["r²SCAN+rVV10 finite-difference Γ-point phonons with their ground state (8 atoms, 120 k-points): 88 s on 16 vCPUs (AMD EPYC).", "r²SCAN DFPT permittivity and Born charges with their ground state (8 atoms, 120 k-points, further k-points of its own for the field's response): 38 s on 16 vCPUs (AMD EPYC).", "r²SCAN+rVV10 single point with band energies, 2 runs (8 atoms, 50 k-points, bands at 197 k-points): 12 to 13 s each on 16 vCPUs (AMD EPYC).", "r²SCAN+rVV10 single point with band energies, 3 runs (8 atoms, 50 k-points): from 7 s to 9 s (both of those: bands at 1 k-point) on 4 vCPUs (AMD EPYC), summing to 25 s.", "Together these used 42 vCPU-minutes."]}}